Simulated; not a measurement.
{"formula": "La3GeC", "space_group": "Pmc2_1", "property": "electric field gradients and quadrupole couplings", "method": {"name": "r²SCAN", "program": "dft", "known_error": "In our tests on 74 crystals, 83 quadrupole couplings of various elements lay typically 10% from the measured ones, and within 25% four times in five, though small ones can be far off."}, "notes": ["The gradients are for atoms at rest. Vzz is the tensor's principal value of largest size. A coupling is the size of eQVzz/h, for the isotope's tabulated quadrupole moment Q (Stone, IAEA, INDC(NDS)-0833, 2021). A site's number counts its element's sites in the structure's order."], "caution": "Some of these results are doubtful; see the notes after them.", "structure": {"cell": {"a": 5.248, "b": 7.172, "c": 7.164}, "sites": [["La", "2a", 0, 0.045, 0], ["La", "2a", 0, 0.4346, 0.39], ["La", "2b", 0.5, 0.2546, 0.7168], ["Ge", "2b", 0.5, 0.2323, 0.2148], ["C", "2a", 0, 0.2596, 0.7115]], "relaxed_in": "r²SCAN", "starting_structure": "a calculated one from the Alexandria database"}, "values": {"sites": {"La1": {"Vzz_1e21_V_per_m2": -32.6, "asymmetry": 0.18, "Vzz_axis": "towards a neighbouring C", "isotope": "139La", "quadrupole_coupling_size_MHz": 162, "highest_NQR_line_MHz": 34.7}, "La2": {"Vzz_1e21_V_per_m2": -28.4, "asymmetry": 0.17, "Vzz_axis": "at 17° to its shortest bond (to C)", "isotope": "139La", "quadrupole_coupling_size_MHz": 142, "highest_NQR_line_MHz": 30.3}, "La3": {"Vzz_1e21_V_per_m2": -34.8, "asymmetry": 0.01, "Vzz_axis": "along a (towards a neighbouring C)", "isotope": "139La", "quadrupole_coupling_size_MHz": 173, "highest_NQR_line_MHz": 37.2}, "Ge": {"Vzz_1e21_V_per_m2": 5.89, "asymmetry": 0.23, "isotope": "73Ge", "quadrupole_coupling_size_MHz": 27.9, "highest_NQR_line_MHz": 4.63}, "C": {"Vzz_1e21_V_per_m2": -0.16, "asymmetry": 0.5}}}, "ground_state": {"method": "r²SCAN", "program": "dft", "energy_above_hull_meV_per_atom": 90, "magnetic_order": "none"}, "notes_on_the_results": {"notes": ["At Ge and C, a coarser mesh of k-points may change the gradient by up to a quarter, or by 0.04 × 10²¹ V/m² where it is small."]}, "run_times": {"this_property": ["r²SCAN single point with electric field gradients, 2 runs (10 atoms): 15 s (686 k-points) and 58 s (1,408 k-points) on 16 vCPUs."]}}